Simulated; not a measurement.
{"formula": "Fe3Rh2Pt3", "space_group": "Immm", "property": "magnetocrystalline anisotropy and orbital moments", "method": {"name": "r²SCAN with spin–orbit coupling, in the projected form, by second variation, summed by tetrahedra", "program": "dft", "known_error": "On 20 ferromagnetic metals in our tests, given their measured structures and orders, it had the measured easy direction for 16 and the anisotropy constant within a factor of two for 10, but another order can reverse its sign. r²SCAN has no unique form for spins that can tilt. On 60 random magnets with small cells, in the DFT code but with smearing, older PAW data and coarser k-meshes, the spin–orbit part in its multicollinear form, which we trust less, differed from the projected form's by a median of 21%, and had the other sign for 6. In the projected form, second variation came within 10% of self-consistent runs for 56 of the 58 of those that had both."}, "notes": ["The anisotropy field is 2K/M, the magnetic hardness is √(K/μ₀M²), and the bound on the energy product is for a coercivity as large as that field.", "With so heavy an element, second variation can be a third off a self-consistent result.", "The anisotropy is for 0 K, and includes the dipolar energy. We haven't tested the orbital moments against measurements.", "An element's sites are numbered as they come in the structure.", "The remaining notes are on the crystal's structure and ground state.", "r²SCAN puts the magnetic metals Cr, Fe and Co too low in energy beside many of their compounds, so one that has been made can seem unstable, most of all where that element is among its competing phases.", "r²SCAN can give a metal moments that are too large, or that the real one lacks, and can choose the wrong order."], "structure": {"cell": {"a": 3.704, "b": 3.905, "c": 15.503}, "sites": [["Fe", "2a", 0, 0, 0], ["Fe", "4j", 0.5, 0, 0.3686], ["Rh", "4i", 0, 0, 0.2531], ["Pt", "2c", 0.5, 0.5, 0], ["Pt", "4j", 0.5, 0, 0.1227]], "relaxed_in": "r²SCAN", "starting_structure": "a calculated one from the Alexandria database"}, "values": {"anisotropy_constant_MJ_per_m3": 7.58, "anisotropy_energy_meV_per_magnetic_atom": 1.8, "easy_axis": "a", "direction_is_clear_of_the_k_point_error": true, "anisotropy_field_T": 15, "magnetic_hardness_parameter": 2.41, "bound_on_the_energy_product_kJ_per_m3": 327, "spin_magnetisation_T": 1.28, "orbital_moments_μB": {"spins along a": {"Fe1": 0.091, "Fe2": 0.074, "Rh": 0.033, "Pt1": 0.086, "Pt2": 0.08}, "spins along c": {"Fe1": 0.081, "Fe2": 0.072, "Rh": 0.049, "Pt1": 0.088, "Pt2": 0.084}}}, "ground_state": {"method": "r²SCAN", "program": "dft", "energy_above_hull_meV_per_atom": 39, "magnetic_order": "ferromagnetic"}, "notes_on_the_results": {"notes": ["Spin–orbit coupling is added to the collinear state by second variation. In r²SCAN the spin moments within atomic spheres are Fe1 3.40, Fe2 3.36, Rh 0.71, Pt1 0.40, Pt2 0.39 μB. The magnetic atoms are taken to be those of Fe1 and Fe2.", "The easiest direction is a. Spins along c cost 1.77 meV per magnetic atom more, and along b, the hardest, 1.79. The barrier between the first two is K = 7.58 MJ/m³, to within about 0.20 from the k-points and how they are summed.", "In meV per magnetic atom, the energy along c less that along a is made of +1.84 from spin–orbit coupling in second variation with smearing, −0.05 from removing the smearing and −0.02 from the dipolar fields between the atoms (without a sample's shape). Half the change in each element's spin–orbit energy is Fe −0.17, Rh −0.07, Pt +1.88. That splits what two elements cause together equally between them, and would add up to the first part if second order were exact.", "Orbital moments are means over a site's atoms, projected on orthogonalised (Löwdin) atomic orbitals, in second variation, and positive where parallel to the atom's spin.", "The dipolar part is summed over the spin density of the run without spin–orbit coupling. It leaves out each atom's field on itself, taking an atom to be all the points that lie nearest to it.", "In its projected form, r²SCAN sees the spin density only along the direction that is being tested, so a tilt of the spins away from that direction has no exchange field.", "The finest k-mesh has 3,840 points. The directions' energies are summed on it by tetrahedra, which have no smearing but converge more slowly with the k-mesh. The density, the spin and orbital moments and the elements' shares have a Gaussian smearing of 0.1 eV. The PAW data and the cutoff, of 627 eV, are the defaults of the DFT code."]}, "run_times": {"this_property": ["r²SCAN single point (8 atoms, 480 k-points, spin-polarised): 73 s on 4 vCPUs (Intel Xeon).", "NumPy and SciPy, dipolar sum over the spin density: 6 s on 4 vCPUs (Intel Xeon).", "r²SCAN single point with force-theorem magnetic anisotropy, continued from the converged state (8 atoms, 480 k-points, 3,840-point k-mesh for the non-self-consistent bands, spin-polarised): 12 min on 4 vCPUs (Intel Xeon).", "Together these used 52 vCPU-minutes."]}}